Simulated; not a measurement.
{"formula": "Cd3ZnS4", "space_group": "P-43m", "property": "point defect", "of": {"defect": "Li on Zn's site"}, "method": {"name": "r²SCAN supercell at one k-point, searched from several starting structures in PBEsol, corrected for its size, and set against HSE06's band edges", "program": "VASP 6.6.1, with our DFT code for the band edges and the permittivity, and pydefect 0.10.1 for the correction", "known_error": "Twenty-four acceptors' levels were 0.26 eV from measured ones on average, and mostly too deep, and localised holes were up to 0.8 eV too deep; formation energies were 0.5 eV off for Schottky and Frenkel pairs, nearly all in halides, and a like calculation of neutral oxygen vacancies was 0.8 eV off."}, "notes": ["The remaining notes are on the crystal's structure and ground state.", "The gap in r²SCAN is typically 20 to 30% too narrow, by our tests."], "caution": "Some of these results are doubtful; see the notes after them.", "structure": {"cell": {"a": 5.753}, "sites": [["Cd", "3c", 0, 0.5, 0.5], ["Zn", "1a", 0, 0, 0], ["S", "4e", 0.2365, 0.2365, 0.2365]], "relaxed_in": "r²SCAN", "starting_structure": "a calculated one from the Materials Project"}, "values": {"host_band_gap_eV": 2.33, "stable_charges": [1, 0, -1], "transition_levels": [{"charges": "+1/0", "above_valence_band_eV": 0.21, "below_conduction_band_eV": 2.12}, {"charges": "0/-1", "above_valence_band_eV": 0.24, "below_conduction_band_eV": 2.09, "kind": "hole localised at the defect"}], "formation_energy_with_fermi_level_at_valence_band_top_eV": {"+1": 1.03, "0": 1.24, "-1": 1.49}, "formation_energy_with_fermi_level_in_mid_gap_eV": 0.32, "growth_for_these_energies": {"favours_the_defect": "most", "chemical_potentials_from_elements_at_0_K_eV": {"Li": -2.27, "Zn": -1.96}, "in_equilibrium_with": ["the phases into which the crystal would decompose, in its place", "elemental S", "solid ZnS from the Materials Project", "solid Li₂S from the Materials Project"]}, "unpaired_electrons": {"+1": 0, "0": 1, "-1": 0}, "capture_of_a_carrier": {"charge_before": 0, "captures": "electron", "zero_phonon_line_eV": 2.09, "relaxation_energy_eV": 0.71, "mean_phonon_energy_meV": 20, "huang_rhys_factor": 35.7, "classical_barrier_to_nonradiative_capture_eV": 0.67, "emission_peak_if_radiative_eV": 1.38, "emission_width_at_300_K_eV": 0.46}}, "ground_state": {"method": "r²SCAN", "program": "our DFT code", "energy_above_hull_meV_per_atom": 13, "magnetic_order": "none"}, "notes_on_the_results": {"notes": ["Charges from +3 to −1 were calculated, in a supercell of 48 atoms whose images lie 10.0 Å apart. There, at one mean-value k-point, away from Γ, VASP relaxed 15 defect structures with PBEsol, and then, with r²SCAN, the best at each charge that the defect held. A relaxation stops, often at its first step in the second functional, once it is predicted to gain under 4 meV more in the first or 8 meV in the second, and that gain is counted. One that runs out of steps may have up to 50 meV left. The size correction (after Kumagai and Oba) uses a static permittivity of 9.1.", "Aligned by the mean electrostatic potential, HSE06's valence-band top lies 0.40 eV below r²SCAN's, and its conduction-band bottom 0.20 eV above r²SCAN's, whose gap is 1.73 eV with the supercell's settings. Unless it is said below, a deep level stays put while those edges move, so its depth changes by that edge's shift.", "At the level (0/−1) the hole is localised on a single S (one with 3 Cd and 1 Li neighbours). Its energy is taken from the orbital that it empties, in the distorted cell with that orbital filled, since r²SCAN would spread it out, and moves with the valence-band top from r²SCAN to HSE06.", "At a charge of −1, it has 4 S at 2.42 to 2.45 Å, where Zn had 4 S at 2.36 Å. At a charge of +1, it has 4 S at 2.31 to 2.42 Å, where Zn had 4 S at 2.36 Å, and lies 0.5 Å off the site, and 2 S atoms have moved 0.9 Å off their sites, and two S have formed a bond of 2.11 Å. At a charge of 0 the defect has the localised hole. 66% of its orbital is on one S. The S's bond to Li, of 2.45 Å, lengthens by 0.72 Å, and its 3 bonds to Cd, of 2.49 Å, lengthen by 0.07 Å. The S moves 0.45 Å relative to those neighbours.", "These energies put the crystal 13 meV per atom above its competing phases of other formulas, which is within the functional's error, so it is taken as level with them, which narrows the chemical potentials' range or fixes them.", "At a charge of 0 the defect can capture an electron from the conduction-band bottom, which frees 2.09 eV. The atoms then move, by 4.5 amu^½ Å in mass-weighted distance, and give 0.71 eV to phonons, so the emission peaks at 1.38 eV. Of that relaxation, 0.15 eV is the correction for the cell's size, mostly for the ions' polarisation beyond it. The motion and its forces are only those within the cell. By the forces that set off that motion, the phonons' mean energy is 20 meV, and so the Huang–Rhys factor is 36. That makes the band 0.28 eV wide at half its height in the cold, and 0.46 eV at 300 K. The two states' parabolas cross 0.67 eV up, which is the classical barrier to capture without light. Any error in HSE06's gap passes into these energies. Stiff modes rule the phonons' mean energy, so the Huang–Rhys factor is a lower bound. In our tests in GaN, this method's emission peaks were 0.15 to 0.9 eV too low.", "With the Fermi level less than 0.84 eV below the conduction-band bottom its energy is below zero, so it would form until it had pushed the Fermi level back.", "The charge 0 is stable by only 0.02 eV, which is within this method's error, so it may not be stable at all. This Li has no valence electron left to give once the defect's charge is −1, so at +1 the further holes are on the host's atoms. Only the nearest neighbours are listed, so longer bonds may be left out."]}, "run_times": {"this_property": ["Our DFT code, r²SCAN single point (8 atoms, 54 k-points): 11 s on 4 vCPUs (Intel Xeon).", "Our DFT code, HSE06 single point (8 atoms, 54 k-points): 15 s on 16 vCPUs (AMD EPYC).", "Our DFT code, r²SCAN single point with band energies (8 atoms, 5×5×5 k-mesh, bands at 4 k-points): 6 s on 4 vCPUs (AMD EPYC).", "Our DFT code, r²SCAN DFPT Γ-point phonons, permittivity and Born charges with their ground state (8 atoms, 5×5×5 k-mesh, further k-points of its own for the field's response): 21 s on 16 vCPUs (AMD EPYC).", "pydefect, finite-size charge corrections, 19 runs: 2 to 3 s each on 4 vCPUs, summing to 41 s.", "Its runs, timed or not, include those on the perfect crystal, and any on an element, but not those behind its hull of competing phases."]}}